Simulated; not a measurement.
{"formula": "TlDyP2Se6", "space_group": "P2_1", "property": "band gap", "method": {"name": "HSE06, without phonons or spin–orbit coupling, but for the values that name the coupling", "program": "our DFT code", "known_error": "In our tests on six semiconductors with 4f electrons in the core, HSE06's gap was narrower than the measured one, mostly an edge of absorption, by 0.35 eV on average and by up to 0.6."}, "notes": ["HSE06's band edges were sought on its k-mesh, at points where the ground state's bands lie at or near their edges, and where its own levels pointed to a narrower gap. So a place that symmetry doesn't fix is usually taken from those bands, and is only rough.", "Real 4f levels can lie within the gap, and absorb light below it.", "Coordinates of k are in the reciprocal axes of the conventional cell.", "The remaining notes are on the crystal's structure and ground state.", "Dy is calculated as trivalent, with its 4f electrons held in the core, so their moment and levels are left out. Its PAW file is pslibrary's, regenerated with an added f projector that was set by agreement with VASP.", "The ground state's values with spin–orbit coupling are our DFT code's without it, plus the changes that VASP finds in r²SCAN, since our DFT code can't add it with our PAW files that hold 4f electrons in the core."], "values": {"band_gap_eV": 2.06, "gap_type": "indirect", "valence_top_at": "zone-boundary point k = (0.5, 0, −0.5)", "conduction_bottom_at": "Γ", "least_direct_gap_eV": 2.34, "least_direct_gap_at": "near k = (0.49, 0, 0.4)", "band_gap_with_spin_orbit_eV": 2.03, "least_direct_gap_with_spin_orbit_eV": 2.32}, "measured": ["Measured: band gap 2.03 eV (powder, diffuse reflectance)."], "structure": {"cell": {"a": 6.751, "b": 7.52, "c": 10.17, "beta": 90.84}, "sites": [["Tl", "2a", 0.1813, 0, 0.4913], ["Dy", "2a", 0.2858, 0.7771, 0.9981], ["P", "2a", 0.1864, 0.2862, 0.8228], ["P", "2a", 0.3131, 0.5065, 0.7017], ["Se", "2a", 0.0924, 0.691, 0.2596], ["Se", "2a", 0.1001, 0.7187, 0.7303], ["Se", "2a", 0.1275, 0.412, 0.0161], ["Se", "2a", 0.3525, 0.411, 0.5063], ["Se", "2a", 0.4253, 0.0852, 0.8287], ["Se", "2a", 0.4266, 0.0871, 0.1737]], "relaxed_in": "r²SCAN+rVV10", "starting_structure": "a calculated one from the Materials Project"}, "ground_state": {"method": "r²SCAN+rVV10", "program": "our DFT code", "energy_above_hull_meV_per_atom": 0, "band_gap_eV": 1.66, "band_gap_with_spin_orbit_eV": 1.63, "magnetic_order_without_4f_moments": "none"}, "notes_on_the_results": {"notes": ["The gap with spin–orbit coupling is HSE06's, less the 0.03 eV that the coupling takes from the gap in VASP's r²SCAN on this structure. That is only an estimate. The least direct gap with it is estimated in the same way. The coupling can't be added in our DFT code, since our PAW files with 4f electrons in the core are only scalar-relativistic."]}, "run_times": {"this_property": ["Our DFT code, HSE06 single point with band energies (20 atoms, 24 k-points, bands at 5 k-points): 7.2 min on 32 vCPUs (AMD EPYC)."]}}